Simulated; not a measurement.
{"formula": "CuI", "space_group": "F-43m", "property": "the elastic constants, and the bulk, shear and Young's moduli", "method": {"name": "small strains, starting from the crystal as relaxed in rev-vdW-DF2", "program": "VASP 6.6.1", "run_in": "rev-vdW-DF2", "as_run": ["VASP strained the relaxed crystal, in rev-vdW-DF2."], "in_general": "The cell is strained slightly along each independent direction, its atoms are relaxed, and the elastic constants are read from the stresses, in the ground state's own method and magnetic order. The moduli are Hill's means for a dense polycrystal at 0 K. They say how a perfect crystal gives at first, and nothing of when it yields or breaks. Our DFT code, VASP or ABINIT gives the forces and stresses, and our own scripts fit the constants to them. Outside our DFT code they also relax the atoms, and they correct VASP's stress for its cutoff."}, "notes": ["VASP strained the relaxed crystal, in rev-vdW-DF2."], "structure": {"cell": {"a": 6.034}, "sites": [["Cu", "4a", 0, 0, 0], ["I", "4c", 0.25, 0.25, 0.25]], "relaxed_in": "rev-vdW-DF2", "starting_structure": "a measured one from the Crystallography Open Database"}, "values": {"bulk_modulus_in_GPa": 43, "shear_modulus_in_GPa": 14, "Young's_modulus_in_GPa": 38}, "notes_on_the_results": {"notes": ["Elastic constants in GPa (atoms relaxed under strains of about 1%): C₁₁ = 53.3, C₁₂ = 37.3, C₄₄ = 20.6.", "A polycrystal, by Hill's mean: bulk modulus 42.7 GPa, shear modulus 14.1 GPa, Young's modulus 38.0 GPa, Poisson's ratio 0.35."]}, "run_times": {"this_calculation": ["The learned potential PET-OMat, finite-difference Hessian to precondition DFT's relaxation, 2 runs (2 atoms): 8 to 9 s each on 4 vCPUs (AMD EPYC).", "VASP, rev-vdW-DF2 relaxation in a fixed cell for the elastic constants, 2 runs (2 atoms, 7×7×7 k-mesh, 2 steps): 30 to 31 s each on 16 vCPUs (AMD EPYC).", "Together these used 17 vCPU-minutes."]}}